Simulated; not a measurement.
{"formula": "MgCoBO4", "space_group": "Pnma", "property": "point defect", "of": {"defect": "Si on B's site"}, "method": {"name": "r²SCAN supercell at one k-point, searched from several starting structures in PBEsol, corrected for its size, and set against HSE06's band edges", "program": "VASP 6.6.1, with our DFT code for the band edges and the permittivity, and pydefect 0.10.1 for the correction"}, "notes": ["Charges from +1 to −1 were calculated, in a supercell of 112 atoms whose images lie 10.3 Å apart. There, at one mean-value k-point, away from Γ, VASP relaxed ten defect structures with PBEsol, and then, with r²SCAN, the best at each charge that the defect held. A relaxation stops, often at its first step in the second functional, once it is predicted to gain under 4 meV more in the first or 8 meV in the second, and that gain is counted. One that runs out of steps may have up to 50 meV left. The size correction (after Kumagai and Oba) uses a static permittivity of 6.6 to 9.0 by axis.", "Only the nearest neighbours are listed, so longer bonds may be left out. The host's Co may turn high-spin beside a defect, which wasn't sought, so lower states may have been missed. HSE06 may make the gap of a non-magnetic compound of Co far too wide, as it does pyrite's by over 1 eV, so levels may lie nearer one edge or both than is given. The edges' error also passes into the formation energies of charged states, and of those with a shallow or localised carrier.", "The remaining notes are on the crystal's structure and ground state.", "The gap in r²SCAN is typically 20 to 30% too narrow, by our tests."], "caution": "Some of these results are doubtful; see the notes after them.", "values": {"host_band_gap_eV": 4.4, "stable_charges": [1, 0], "transition_levels": [{"charges": "+1/0", "above_valence_band_eV": 3.18, "below_conduction_band_eV": 1.23}], "formation_energy_with_fermi_level_at_valence_band_top_eV": {"+1": -1.17, "0": 2.01}, "formation_energy_with_fermi_level_in_mid_gap_eV": 1.03, "growth_for_these_energies": {"favours_the_defect": "most", "chemical_potentials_from_elements_at_0_K_eV": {"Si": -6.11, "B": -4.33}, "in_equilibrium_with": ["solid Mg₂B₂O₅ from the Materials Project", "solid Co₃O₄ from the Materials Project", "solid MgSiO₃ from the Materials Project"]}, "unpaired_electrons": {"+1": 0, "0": 1}, "capture_of_a_carrier": {"charge_before": 0, "captures": "hole", "zero_phonon_line_eV": 3.18, "relaxation_energy_eV": 0.54, "mean_phonon_energy_meV": 79, "huang_rhys_factor": 6.8, "classical_barrier_to_nonradiative_capture_eV": 3.22, "emission_peak_if_radiative_eV": 2.64, "emission_width_at_300_K_eV": 0.51}}, "structure": {"cell": {"a": 9.837, "b": 5.682, "c": 4.319}, "sites": [["Mg", "4c", 0.2264, 0.25, 0.4898], ["Co", "4a", 0, 0, 0], ["B", "4c", 0.414, 0.25, 0.9151], ["O", "4c", 0.0532, 0.25, 0.7426], ["O", "4c", 0.4173, 0.25, 0.2526], ["O", "8d", 0.1501, 0.5398, 0.2782]], "relaxed_in": "r²SCAN", "starting_structure": "a guess, made by putting other elements into another crystal's structure, and relaxing or resizing it with learned potentials"}, "ground_state": {"method": "r²SCAN", "program": "our DFT code", "energy_above_hull_meV_per_atom": 0, "magnetic_order": "none"}, "notes_on_the_results": {"notes": ["Aligned by the mean electrostatic potential, HSE06's valence-band top lies 1.58 eV below r²SCAN's, and its conduction-band bottom 0.76 eV above r²SCAN's, whose gap is 2.07 eV with the supercell's settings. Unless it is said below, a deep level stays put while those edges move, so its depth changes by that edge's shift.", "At a charge of +1, it has 4 O at 1.60 to 1.65 Å, where B had 4 O at 1.46 to 1.53 Å. At a charge of 0, with one unpaired electron and 76% of the atoms' spin on two Co, it has 4 O at 1.60 to 1.64 Å, where B had 4 O at 1.46 to 1.53 Å.", "At a charge of 0 the defect can capture a hole from the valence-band top, which frees 3.18 eV. The atoms then move, by 1.0 amu^½ Å in mass-weighted distance, and give 0.54 eV to phonons, so the emission peaks at 2.64 eV. Of that relaxation, 0.21 eV is the correction for the cell's size, mostly for the ions' polarisation beyond it. The motion and its forces are only those within the cell. By the forces that set off that motion, the phonons' mean energy is 79 meV, and so the Huang–Rhys factor is 6.8. That makes the band 0.49 eV wide at half its height in the cold, and 0.51 eV at 300 K. The two states' parabolas cross 3.2 eV up, which is the classical barrier to capture without light. Any error in HSE06's gap passes into these energies. Stiff modes rule the phonons' mean energy, so the Huang–Rhys factor is a lower bound. The hole is taken from its band's edge, though by this method it first traps itself in this crystal, by 0.47 eV, which would lower the zero-phonon line by as much. In our tests in GaN, this method's emission peaks were 0.15 to 0.9 eV too low.", "At a charge of −1 the extra electrons spread widely from each of the search's usual starting structures that settled in PBEsol, whose conduction band lies too low. So four distorted starting structures were relaxed again at a k-point where that band lies 0.16 eV higher. None gave a settled structure with those electrons localised in the gap. A DX centre isn't ruled out.", "With the Fermi level at the valence-band top, the formation energy is 7.72 eV at a charge of −1. By these runs that charge is never stable, and in a larger cell the defect may not keep it.", "O₂ is taken as no richer than at 1000 K and 1 bar, and all else is at 0 K. With the Fermi level less than 1.17 eV above the valence-band top its energy is below zero, so it would form until it had pushed the Fermi level back."], "on_the_method": {"known_error": "Twenty donors' levels were 0.15 eV from measured ones on average, but the seven deeper than 0.1 eV were 0.4 off and the worst 1.4; formation energies were 0.5 eV off for Schottky and Frenkel pairs, nearly all in halides, and a like calculation of neutral oxygen vacancies was 0.8 eV off."}}, "run_times": {"this_property": ["Our DFT code, r²SCAN single point (28 atoms, 40 k-points): 10 s on 4 vCPUs (Intel Xeon).", "Our DFT code, HSE06 single point with band energies (28 atoms, 48 k-points, bands at 2 k-points): 2.0 min on 16 vCPUs (Intel Xeon).", "Our DFT code, r²SCAN single point with band energies (28 atoms, 105 k-points, bands at 4 k-points): 15 s on 4 vCPUs (Intel Xeon).", "Our DFT code, r²SCAN DFPT Γ-point phonons, permittivity and Born charges with their ground state (28 atoms, 60 k-points, further k-points of its own for the field's response): 1.7 min on 16 vCPUs (Intel Xeon).", "pydefect, finite-size charge corrections, 12 runs: 2 to 3 s each on 4 vCPUs (AMD EPYC), summing to 28 s.", "Its runs, timed or not, include those on the perfect crystal, and any on an element, but not those behind its hull of competing phases."]}}